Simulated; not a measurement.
{"material": "ZrO2 with Si on 6.25% of the cation sites, as a (001) film at +1% biaxial strain", "series": ["Fluorite oxides with 2 Si on cation sites, in a cell of 32 formula units, as a (001) film at +1% strain: the host changes", "ZrO2 with 2 Si on cation sites, in a cell of 32 formula units, as a (001) film: the strain changes", "ZrO2 with 2 X on cation sites, in a cell of 32 formula units, as a (001) film at +1% strain: the element X changes"], "method": "Plane-wave PAW DFT in our DFT code, with static nuclei, in a neutral periodic cell of 32 formula units, Zr30Si2O64. Structures were searched with the learned potential PET-MAD, which also proposed the steps, and relaxed on r²SCAN+rVV10's forces at the k-point (¼, ¼, ¼). Values in r²SCAN, PBEsol and LDA are each relaxed again in that functional, on its own lattice, and HSE06's are single points on the r²SCAN+rVV10 structures. Energies, gaps and charges are taken on four k-points that include Γ, after a search for lower electronic states, which also tries spin in the main method, and in the others if the gap is narrow. A gap is between the last filled and the first empty level there, a defect's included. The smooth cutoff is centred at 570 eV, or 510 eV in HSE06. The film is a bulk cell with no surfaces, whose plane is held at this strain from the same composition's stress-free polar phase (positive is tensile). It can stretch and shear out of that plane. The polar phase's long axis is a, its polar and spacer layers alternate along b, and its polar axis is c. Space groups are those of the pure oxides. Each phase was tested for a plateau by relaxing its atoms further, towards 0.001 eV/Å, and then its cell if they moved, and any fall of over 0.5 meV per formula unit was kept. The cations are in one fixed quasi-random arrangement. Coordinations are Hoppe's effective ones, with their weighted bond lengths. The search for the tetragonal phase leans against forms in which Hf and Zr lose their eighth bond, and of two searches for a sevenfold phase, one that keeps it whole is preferred to one that half collapses. Each rival phase is clamped to the same plane, in the lowest of the orientations that fit it best. The polar phase has the film's named orientation, and is listed again in its own lowest one, which is the fair match for its rivals. Lattices are in the first one's axes. The orientations that are tried follow the pure phase's shape and symmetry, so with dopants or vacancies an untried one can lie lower. The other methods keep the main one's orientations, which needn't be their lowest, as the functionals differ in how far they favour a denser one. A phase that wasn't found may last in an orientation that fits less well. Two cells' levels are lined up by the mean electrostatic potential at their O atoms. There is no vibrational, surface or interface energy.", "known_errors": ["The checks against measurements give mean differences, for r²SCAN+rVV10 unless another method is named. Our marks were set beforehand. A value's is in brackets, and changes between compositions or stresses have to be within 50% of their size, with 80% going the right way.", "The polar phase's lattice constants, against measured ones of HfO2 with Ce, Y or Zr and of ZrO2: 0.6% off on 16 values (mark 1%). This met our marks.", "The HSE06 gap, against a film of Hf0.5Zr0.5O2: 6% too high on 1 value (mark 10%). This met our marks.", "The tetragonal phase's energy over the monoclinic's at 0 K, against the heats of that change in hot HfO2 and ZrO2: 28% too high on 2 values (mark 30%); the change is 98% off. This missed our marks.", "Whether the dopants with which one lab found a high remanent polarisation (Y, La, Sr, Ba, Nd, Sm and Er) favour polar over monoclinic HfO2, at 6.25%, more than those with a low one (Al, Ga, In, Mg, Co and Ni): 42 of 42 pairs go the right way. This met our marks. The order within either group wasn't tested.", "Which way HfO2's phases move with more Y, Sr, Ba, Mg or Ce, against experiment: 5 of 6 go the right way. This met our marks. The wrong one is Mg's.", "Other dopants weren't checked, nor the effects of vacancies or strain.", "VASP's r²SCAN+rVV10 differs by 6% on 23 energies (of 36 meV per formula unit on average).", "In undoped crystals, on 33 energies (of 47 meV per formula unit on average), the differences from the RPA are 6% for r²SCAN+rVV10, 33% for r²SCAN, 13% for PBEsol, 35% for LDA and 50% for HSE06.", "A doped cell's stress-free phases are searched twice, the second time harder. So a lower form may remain.", "Another quasi-random arrangement of the dopants changed 84 energies between phases by 24% on average, and 28 meV per formula unit at most."], "doubts": ["Some of these results are doubtful; see the notes after them."], "energy_over_the_monoclinic_phase_meV_per_formula_unit": {"antipolar orthorhombic (Pbca)": {"r²SCAN+rVV10": 70.8, "r²SCAN": 97.5, "PBEsol": 81.9, "LDA": 61.2, "HSE06": 115.8, "methods_agree_on_the_sign": "yes"}, "tetragonal (P4₂/nmc)": {"r²SCAN+rVV10": -3.2, "r²SCAN": 15.2, "PBEsol": 15.4, "LDA": -2.8, "HSE06": 30.8, "methods_agree_on_the_sign": "no"}, "best-oriented polar": {"r²SCAN+rVV10": 30.9, "r²SCAN": 45.7, "PBEsol": 43.8, "LDA": 32.1, "HSE06": 59.5, "methods_agree_on_the_sign": "yes"}}, "lowest_of_these": {"r²SCAN+rVV10": "tetragonal", "r²SCAN": "monoclinic", "PBEsol": "monoclinic", "LDA": "tetragonal", "HSE06": "monoclinic"}, "phases": {"polar orthorhombic (Pca2₁)": {"search": "PET-MAD relaxed 1 start, of which 0 kept this phase, and r²SCAN+rVV10 refined 1.", "not_found": "In r²SCAN+rVV10 it distorted past our own limits for counting it as that phase, or changed its variant. It ended 0.27 Å rms from the pure polar phase, with 4 atoms over 0.7 Å from its sites, and 30% of the way to the Pbcn phase. That end lies at +30.9 meV per formula unit from the monoclinic phase."}, "monoclinic (P2₁/c)": {"search": "PET-MAD relaxed 20 starts, of which 20 kept this phase, and r²SCAN+rVV10 refined 2.", "r²SCAN+rVV10": {"a_b_c_A": [5.359, 5.099, 5.192], "angles_deg": [90.0, 100.1, 90.0], "volume_per_cation_site_A3": 34.91, "by_element": {"Si": {"coordination": 4.0, "bond_A": 1.666, "bader_charge_e": 3.29}, "Zr": {"coordination": 6.5, "bond_A": 2.13, "bader_charge_e": 2.69}, "O": {"coordination": 3.1, "bond_A": 2.074, "bader_charge_e": -1.36}}, "mean_stress_in_the_plane_GPa": -1.6}, "r²SCAN": {"a_b_c_A": [5.382, 5.11, 5.205], "angles_deg": [90.0, 100.2, 90.0]}, "PBEsol": {"a_b_c_A": [5.343, 5.089, 5.184], "angles_deg": [90.0, 100.5, 90.0]}, "LDA": {"a_b_c_A": [5.289, 5.054, 5.144], "angles_deg": [90.0, 100.4, 90.0]}, "gap_eV": {"r²SCAN+rVV10": 4.35, "r²SCAN": 4.35, "PBEsol": 3.79, "LDA": 3.78, "HSE06": 5.46}}, "antipolar orthorhombic (Pbca)": {"search": "PET-MAD relaxed 26 starts, of which 26 kept this phase, and r²SCAN+rVV10 refined 4.", "r²SCAN+rVV10": {"a_b_c_A": [5.359, 5.099, 4.961], "angles_deg": [89.9, 89.5, 90.0], "volume_per_cation_site_A3": 33.89, "by_element": {"Si": {"coordination": 4.3, "bond_A": 1.721, "bader_charge_e": 3.27}, "Zr": {"coordination": 6.7, "bond_A": 2.154, "bader_charge_e": 2.69}, "O": {"coordination": 3.1, "bond_A": 2.099, "bader_charge_e": -1.36}}, "mean_stress_in_the_plane_GPa": 5.0}, "r²SCAN": {"a_b_c_A": [5.382, 5.11, 4.973], "angles_deg": [89.9, 89.4, 90.0]}, "PBEsol": {"a_b_c_A": [5.343, 5.089, 4.951], "angles_deg": [89.9, 89.5, 90.0]}, "LDA": {"a_b_c_A": [5.289, 5.054, 4.916], "angles_deg": [89.9, 89.5, 90.0]}, "gap_eV": {"r²SCAN+rVV10": 3.99, "r²SCAN": 3.99, "PBEsol": 3.47, "LDA": 3.47, "HSE06": 5.09}}, "tetragonal (P4₂/nmc)": {"search": "PET-MAD relaxed 25 starts, of which 24 kept this phase, and r²SCAN+rVV10 refined 1.", "r²SCAN+rVV10": {"a_b_c_A": [5.359, 5.099, 5.031], "angles_deg": [89.9, 86.0, 90.0], "volume_per_cation_site_A3": 34.28, "by_element": {"Si": {"coordination": 4.0, "bond_A": 1.671, "bader_charge_e": 3.31}, "Zr": {"coordination": 6.2, "bond_A": 2.134, "bader_charge_e": 2.69}, "O": {"coordination": 2.9, "bond_A": 2.076, "bader_charge_e": -1.36}}, "mean_stress_in_the_plane_GPa": 4.1, "rms_shift_from_the_pure_phase_A": 0.27, "share_of_Hf_and_Zr_with_eight_bonds_of_those_that_vacancies_allow": 0.47}, "r²SCAN": {"a_b_c_A": [5.382, 5.11, 5.045], "angles_deg": [89.8, 85.5, 90.0]}, "PBEsol": {"a_b_c_A": [5.343, 5.089, 5.025], "angles_deg": [89.9, 85.4, 90.0]}, "LDA": {"a_b_c_A": [5.289, 5.054, 4.982], "angles_deg": [89.9, 85.8, 90.0]}, "gap_eV": {"r²SCAN+rVV10": 4.57, "r²SCAN": 4.56, "PBEsol": 4.02, "LDA": 4.03, "HSE06": 5.73}}, "best-oriented polar": {"search": "PET-MAD relaxed 18 starts, of which 17 kept this phase, and r²SCAN+rVV10 refined 3.", "r²SCAN+rVV10": {"a_b_c_A": [5.359, 5.099, 5.02], "angles_deg": [89.9, 90.4, 90.0], "volume_per_cation_site_A3": 34.3, "by_element": {"Si": {"coordination": 4.8, "bond_A": 1.734, "bader_charge_e": 3.3}, "Zr": {"coordination": 6.3, "bond_A": 2.133, "bader_charge_e": 2.69}, "O": {"coordination": 3.0, "bond_A": 2.085, "bader_charge_e": -1.36}}, "mean_stress_in_the_plane_GPa": 2.8}, "r²SCAN": {"a_b_c_A": [5.382, 5.11, 5.039], "angles_deg": [89.7, 90.6, 90.0]}, "PBEsol": {"a_b_c_A": [5.343, 5.089, 5.009], "angles_deg": [90.0, 90.3, 90.0]}, "LDA": {"a_b_c_A": [5.289, 5.054, 4.969], "angles_deg": [90.1, 90.3, 90.0]}, "gap_eV": {"r²SCAN+rVV10": 4.31, "r²SCAN": 4.4, "PBEsol": 3.78, "LDA": 3.76, "HSE06": 5.44}}, "non-polar orthorhombic (Pbcn)": {"not_found": "It wasn't found without stress, so it wasn't tried as a film."}}, "r²SCAN+rVV10_structure_of_the_polar_start's_end": {"cell_A": [[10.718, 0.0, 0.0], [0.0, 10.198, 0.0], [-0.315, 0.037, 10.063]], "fractional_positions": {"Si": "0.0528 0.9549 0.9716; 0.2218 0.4870 0.2597", "Zr": "0.0109 0.0156 0.5094; 0.9823 0.2398 0.2445; 0.9841 0.2441 0.7691; 0.0254 0.5105 0.0110; 0.0082 0.5081 0.4891; 0.9891 0.7771 0.2657; 0.9842 0.7387 0.7422; 0.2323 0.0154 0.2450; 0.2415 0.9965 0.7505; 0.2665 0.2549 0.0138; 0.2595 0.2425 0.5040; 0.2265 0.5057 0.7426; 0.2814 0.7251 0.0031; 0.2543 0.7306 0.4787; 0.5046 0.0102 0.9976; 0.5105 0.0116 0.5023; 0.4844 0.2517 0.2550; 0.4802 0.2511 0.7560; 0.5299 0.5131 0.9964; 0.5065 0.5049 0.4946; 0.4881 0.7611 0.2577; 0.4801 0.7400 0.7392; 0.7326 0.0188 0.2442; 0.7319 0.0037 0.7582; 0.7610 0.2449 0.0017; 0.7647 0.2398 0.5083; 0.7380 0.4964 0.2642; 0.7351 0.5124 0.7468; 0.7779 0.7482 0.0036; 0.7558 0.7456 0.4960", "O": "0.1458 0.1645 0.1405; 0.1081 0.1417 0.3850; 0.1435 0.1382 0.6389; 0.0782 0.0953 0.8936; 0.0781 0.4132 0.1895; 0.1851 0.4100 0.4117; 0.0675 0.3995 0.6581; 0.1692 0.3862 0.9048; 0.1981 0.5926 0.1244; 0.1042 0.6343 0.3597; 0.1305 0.6417 0.6165; 0.1157 0.6361 0.8757; 0.0667 0.9226 0.1329; 0.1508 0.8872 0.3859; 0.0717 0.9003 0.6682; 0.1810 0.8842 0.9177; 0.3881 0.1192 0.1318; 0.3542 0.1050 0.3817; 0.3893 0.1092 0.6324; 0.3431 0.1174 0.8829; 0.3165 0.3702 0.1893; 0.4297 0.3338 0.4353; 0.3165 0.3468 0.6747; 0.4315 0.3468 0.9354; 0.4387 0.6490 0.1030; 0.3396 0.5917 0.3463; 0.3787 0.6078 0.6081; 0.3663 0.6007 0.8647; 0.3179 0.8554 0.1644; 0.4125 0.8429 0.4229; 0.3127 0.8418 0.6562; 0.4225 0.8543 0.9019; 0.6307 0.1509 0.1241; 0.6088 0.1414 0.3754; 0.6386 0.1382 0.6255; 0.5950 0.1353 0.8739; 0.5712 0.4079 0.1775; 0.6731 0.4024 0.4318; 0.5638 0.4104 0.6755; 0.6803 0.4072 0.9148; 0.6822 0.6218 0.1158; 0.6030 0.6365 0.3685; 0.6316 0.6411 0.6179; 0.6150 0.6502 0.8692; 0.5691 0.9110 0.1669; 0.6620 0.8998 0.4140; 0.5666 0.9024 0.6694; 0.6812 0.9104 0.9317; 0.8740 0.1194 0.1290; 0.8596 0.1115 0.3792; 0.8927 0.1131 0.6290; 0.8353 0.1376 0.8604; 0.8317 0.3639 0.1619; 0.9181 0.3524 0.4119; 0.8211 0.3487 0.6746; 0.9332 0.3511 0.9306; 0.9413 0.6545 0.1123; 0.8583 0.6227 0.3661; 0.8840 0.6077 0.6177; 0.8653 0.6166 0.8723; 0.8189 0.8531 0.1818; 0.9166 0.8549 0.4353; 0.8149 0.8412 0.6756; 0.9369 0.8678 0.9111"}}, "notes_on_the_results": {"doubts": ["The cell that is listed as tetragonal is so only on average. It has distorted with the cell's own period, and only 47% of the Hf and Zr that could have eight bonds keep them. An undistorted tetragonal phase would lie higher.", "The cell that is listed as the best-oriented polar phase is strongly distorted, and lies 25% of the way to the tetragonal phase."]}, "run_times": ["one phase's search with PET-MAD, and its r²SCAN+rVV10 relaxations in our DFT code, 10 runs (96 atoms): 186 to 573 s each on 4 vCPUs (AMD EPYC).", "tighter r²SCAN+rVV10 relaxations of the phases in our DFT code, 5 runs (96 atoms): 56 to 234 s each on 8 vCPUs (Intel Xeon).", "one phase's r²SCAN+rVV10 relaxations in our DFT code as a clamped film, with starts and steps from PET-MAD, 5 runs (96 atoms): 91 to 552 s each on 8 vCPUs (AMD EPYC, Intel Xeon).", "r²SCAN+rVV10 single points in our DFT code, with a search for lower electronic states and Bader charges (96 atoms): 1,422 s on 8 vCPUs (Intel Xeon).", "the phases, bands and saddle relaxed again in r²SCAN, in our DFT code, with steps from PET-MAD (96 atoms): 594 s on 8 vCPUs (Intel Xeon).", "tighter r²SCAN relaxations of the phases in our DFT code (96 atoms): 151 s on 8 vCPUs (AMD EPYC).", "r²SCAN single points in our DFT code, with a search for lower electronic states (96 atoms): 684 s on 8 vCPUs (Intel Xeon).", "the phases, bands and saddle relaxed again in PBEsol, in our DFT code, with steps from PET-MAD (96 atoms): 146 s on 8 vCPUs (AMD EPYC).", "tighter PBEsol relaxations of the phases in our DFT code (96 atoms): 221 s on 8 vCPUs (Intel Xeon).", "PBEsol single points in our DFT code, with a search for lower electronic states (96 atoms): 114 s on 8 vCPUs (Intel Xeon).", "the phases, bands and saddle relaxed again in LDA, in our DFT code, with steps from PET-MAD (96 atoms): 186 s on 8 vCPUs (Intel Xeon).", "tighter LDA relaxations of the phases in our DFT code (96 atoms): 149 s on 8 vCPUs (Intel Xeon).", "LDA single points in our DFT code, with a search for lower electronic states (96 atoms): 59 s on 8 vCPUs (Intel Xeon).", "HSE06 single points in our DFT code, with a search for lower electronic states (96 atoms): 2,528 s on 16 vCPUs (Intel Xeon)."]}